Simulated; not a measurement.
{"step": "NH3* → NH2* + H*", "covered_by": "Cl*, 7 in the cell, or 6.9 a nm²", "face": "Ru(0001)", "about": "Part of a network of reactions for the thermal atomic layer deposition of Ru on itself. The slab was cut from the crystal at rev-vdW-DF2's lattice (a = 2.711, c = 4.276 Å), and is 6.4 Å thick, with its lowest 50% of atoms held. In rev-vdW-DF2's tests of this slab with Cl, CO and an adatom, a finer k-mesh than the energies' moved an energy of adsorption by up to 0.01 eV (0.5%), a wider cell (where the site was the same) by 0.01 eV (0.6%), and more held layers by 0.07 eV (3.3%), where the percentages are of those energies' mean size.", "method": "Plane-wave PAW DFT in our DFT code. rev-vdW-DF2 made the structures and vibrations, from starts that learned potentials proposed, and r²SCAN+rVV10, optB88-vdW and RPBE are single points on those structures. optB88-vdW is close kin to rev-vdW-DF2, so their agreement shows little. RPBE has no dispersion, so it binds large fragments too weakly, to the slab and to each other. A star marks what is adsorbed. Energies are electronic, with no zero-point energy unless they say so. PET-MAD ran with D3 dispersion. The slab is Ru64, with its lowest 32 atoms held, in a cell of 1.02 nm² by 22.5 Å, with a dipole correction. Its k-mesh is 2×2 shifted for structures and 3×3 shifted for energies, which are extrapolated from a Gaussian smearing of 0.2 eV. Each energy had a search for lower electronic states. rev-vdW-DF2's also tested for a magnet, and the other methods have spin only where it found one. In a bond or a structure the slab's atoms are marked (s) and the layer's (l), and z is from the slab's highest atom under the layer alone. Atoms count as bonded within 1.22 times the sum of their covalent radii plus 0.1 Å, and hollows of different stacking aren't told apart. Wavenumbers are with the slab held still, so by the reduced mass the stretch of a bond to one of its atoms is too low, by up to about half where that atom is much the lighter. The layer is held still too, so the stretch of a heavy atom's bond to one of its light atoms can be several times too low. The layer's copies are spectators, and whatever the equation names is added to them. Every structure has that same count, which stay whole on the slab but are arranged anew, and its energy is taken against the layer alone, as its own search arranged it, which needn't be the lowest way. What is added can squeeze the spectators into the rest of a small cell, which can cost more than on a wide face at this coverage. Only a metal atom that is added, bare or in a complex, may bond to spectators, and not if one of its ligands is their like. Any other bond to one counts as another species, and so as another step. Whether such a layer would form, or last at a process's temperature, isn't tested here. Each reactant and product is at its lowest found, in a cell of its own with the whole layer.", "the_layer_alone_in_rev-vdW-DF2": {"copies_by_their_bonds": {"Cl to 2 Ru": 6, "Cl to 3 Ru": 1}}, "search": "The learned potential PET-MAD began 18 scans and 40 guesses with the bonds half made, tried tops in 64 further arrangements of the spectators, and refined the lowest. DFT tried 3 of its lowest paths, and a lower one may exist. Moves between sites, of the spectators too, are taken to be faster than the step.", "known_errors": ["Against 15 barriers of small molecules on Ru, Rh, Ir and NiAl, derived from measurements (three are those of functionals that match molecular beams, one of them RPBE), the mean absolute error was 0.41 eV (46% of the mean size) in rev-vdW-DF2, 0.50 (55%) in r²SCAN+rVV10, 0.35 (39%) in optB88-vdW and 0.16 (18%) in RPBE. On average rev-vdW-DF2 put the 7 from the gas 0.56 eV (77%) too low, the 5 splittings on the surface 0.29 eV (31%) too low and the 3 recombinations 0.28 eV (22%) too high. In rev-vdW-DF2, 29 differences between them of over 0.2 eV (0.87 on average) were 58% off, and 86% had the right sign. So rev-vdW-DF2 missed our pass mark (0.2 eV and 25%, with differences under 50% off and 85% right in sign). RPBE met it. Trends between faces are barely tested. No measured case had a halogen, a precursor or a large ligand, or was on Mo or a silicide.", "That check is of clean faces. Among spectators only two values were checked, water's binding among O on Ru and CO's barrier to burning among O on Rh (with 0.44 of a layer, against the measured 0.5), and the mean absolute error was 0.18 eV (20% of the mean size) in rev-vdW-DF2, 0.33 (37%) in r²SCAN+rVV10, 0.18 (21%) in optB88-vdW and 0.27 (30%) in RPBE. These are too few for a pass.", "A lower arrangement may exist. A fragment that is no step's reactant has seldom had such a start.", "Of 161 random states and tops on covered faces, a search twice as long from another seed found one lower by over 0.1 eV for 29 (18%), by 1.12 eV at most, and only a higher one for 25. It found one for 1 of the 2 that had none.", "In 14 random cases with no spin in the narrower cells, VASP's r²SCAN+rVV10 gave the saddles' heights over their two ends within 0.008 eV of this program's on average (1.0% of their mean size), and 0.04 eV at worst."], "outcome": "The top is a saddle that was converged on DFT's forces, with a negative curvature along its mode. DFT relaxations from its two sides gave the structures before and after it. Those could stop at 0.05 eV/Å, so either may be a shelf and no true minimum.", "top_above_the_reactants_eV": {"covered": {"rev-vdW-DF2": 1.73, "r²SCAN+rVV10": 1.78, "optB88-vdW": 1.84, "RPBE": 1.96, "range": "0.23 eV, 13% of their mean size (0.11 eV without RPBE)"}, "clean": {"rev-vdW-DF2": 1.21, "r²SCAN+rVV10": 1.24, "optB88-vdW": 1.27, "RPBE": 1.36}}, "top_above_the_free_molecule_eV": {"covered": {"rev-vdW-DF2": 0.58, "r²SCAN+rVV10": 0.51, "optB88-vdW": 0.65, "RPBE": 1.43, "range": "0.92 eV, 116% of their mean size (0.14 eV without RPBE)", "signs": "agree"}, "clean": {"rev-vdW-DF2": 0.03, "r²SCAN+rVV10": -0.06, "optB88-vdW": 0.1, "RPBE": 0.72}}, "top_above_the_products_eV": {"covered": {"rev-vdW-DF2": 1.02, "r²SCAN+rVV10": 1.08, "optB88-vdW": 1.05, "RPBE": 1.02, "range": "0.06 eV, 6% of their mean size (0.06 eV without RPBE)"}, "clean": {"rev-vdW-DF2": 1.39, "r²SCAN+rVV10": 1.48, "optB88-vdW": 1.39, "RPBE": 1.38}}, "reaction_energy_eV": {"covered": {"rev-vdW-DF2": 0.72, "r²SCAN+rVV10": 0.71, "optB88-vdW": 0.79, "RPBE": 0.94, "range": "0.23 eV, 29% of their mean size (0.08 eV without RPBE)", "signs": "agree"}, "clean": {"rev-vdW-DF2": -0.18, "r²SCAN+rVV10": -0.24, "optB88-vdW": -0.12, "RPBE": -0.01}}, "rise_of_the_top_from_the_clean_face_eV": {"rev-vdW-DF2": 0.56, "r²SCAN+rVV10": 0.57, "optB88-vdW": 0.55, "RPBE": 0.71, "range": "0.16 eV, 27% of their mean size (0.02 eV without RPBE)", "signs": "agree"}, "rates": {"about": "By transition-state theory, at kT/h over the highest in free energy of the top and the two sides, with no tunnelling, diffusion or count of equivalent paths. Where two fragments meet, a constant is per site, and is to be multiplied by both coverages. The adsorbate's atoms vibrate harmonically on a rigid slab, with imaginary modes and those under 50 cm⁻¹ raised to that, which understates the entropy of what is loosely bound. They leave out the layer's own vibrations and the entropy of its arrangements.", "°C": [200, 300, 400], "forward": {"rev-vdW-DF2_zero_point_change_to_the_top_eV": -0.28, "rev-vdW-DF2_prefactor_over_the_top_at_300_°C_per_s": "1.8e+13", "log10_rate_constant_per_s": {"rev-vdW-DF2": [-2.4, 0.4, 2.5], "r²SCAN+rVV10": [-2.9, 0.0, 2.1], "optB88-vdW": [-3.5, -0.5, 1.7], "RPBE": [-4.7, -1.5, 0.8], "range": [2.3, 1.9, 1.7], "range_without_RPBE": [1.1, 0.9, 0.8]}}, "backward": {"rev-vdW-DF2_zero_point_change_to_the_top_eV": -0.14, "rev-vdW-DF2_prefactor_over_the_top_at_300_°C_per_s": "5.0e+13", "log10_rate_constant_per_s": {"rev-vdW-DF2": [4.2, 6.0, 7.2], "r²SCAN+rVV10": [3.5, 5.4, 6.8], "optB88-vdW": [3.9, 5.7, 7.0], "RPBE": [4.2, 6.0, 7.2], "range": [0.7, 0.6, 0.4], "range_without_RPBE": [0.7, 0.6, 0.4]}}, "from_the_gas": {"about": "Of an ideal gas that is trapped at every collision, and then either leaves or takes this step, on 15 sites a nm². It assumes a free way to where the path begins, which may be a ready hole in the layer, so the real chance may be orders of magnitude lower.", "collisions_per_site_and_s_at_10_Pa": [20000.0, 18000.0, 16000.0], "log10_chance_per_collision_if_the_way_in_is_free": {"rev-vdW-DF2": [-7.7, -6.8, -6.1], "r²SCAN+rVV10": [-7.0, -6.2, -5.6], "optB88-vdW": [-8.5, -7.4, -6.7], "RPBE": [-16.8, -14.3, -12.5], "range": [9.8, 8.1, 6.9], "range_without_RPBE": [1.5, 1.2, 1.1]}}}, "in_rev-vdW-DF2": {"apart": {"NH3*": "N to 1 Ru", "H*": "H to 3 Ru", "NH2*": "N to 2 Ru"}, "along_the_path": {"before": {"eV_against_the_top_on_the_structures_mesh": -1.55, "parting_N1–H2_Å": 1.02, "bonded": "N to 1 Ru"}, "top": {"eV_against_the_top_on_the_structures_mesh": 0.0, "parting_N1–H2_Å": 1.62, "bonded": "N to 1 Ru; H to 2 Ru"}, "after": {"eV_against_the_top_on_the_structures_mesh": -0.37, "parting_N1–H2_Å": 3.06, "bonded": "N to 1 Ru; H to 3 Ru"}}, "at_the_top": {"bonds_to_the_slab_Å": {"N1–Ru(s)": [2.02], "H2–Ru(s)": [1.93, 1.93]}, "own_bonds_Å": {"N1–H3": 1.02, "N1–H4": 1.02}, "bader_charge_e": -0.21, "bader_charges_e": {"N1": -1.0, "H2": 0.01, "H3": 0.39, "H4": 0.39}, "work_function_eV": {"the_layer_alone": 5.51, "with_it": 5.17}, "wavenumbers_cm-1": "1020i 179 213 344 376 528 651 722 890 1461 3366 3490", "to_the_nearest_spectators_Å": ["H4–Cl(l) 2.58", "H3–Cl(l) 2.59", "H2–Cl(l) 3.08"], "structure_Å": "N1 0.00 0.00 2.03; H2 -1.19 0.69 1.18; H3 0.40 0.75 2.60; H4 -0.45 -0.72 2.59; Ru(s) 0.27 -0.15 0.04; Ru(s) -2.48 -0.15 0.01; Ru(s) -1.11 2.23 0.02; Cl(l) -0.04 -3.21 2.02; Cl(l) 2.76 1.62 2.01; Cl(l) -1.39 3.65 2.00"}}, "run_times": ["a search for a fragment's layers with the learned potential PET-MAD (77 atoms): 969 s on 16 vCPUs (AMD EPYC).", "anneals by molecular dynamics, and relaxations with a learned potential, and not DFT (71 atoms): 131 s on one shared H100.", "relaxations with a learned potential, and not DFT (71 atoms): 1 s on one shared H100.", "rev-vdW-DF2 relaxation of a slab in our DFT code, 4 runs (71 atoms): 69 to 85 s each on 16 vCPUs (AMD EPYC).", "rev-vdW-DF2 single point on a slab in our DFT code, with a search for lower electronic states, 3 runs (71 to 75 atoms): 17 to 311 s each on 16 vCPUs (AMD EPYC).", "a search for a fragment's poses with the learned potential PET-MAD (68 atoms): 71 s on 16 vCPUs (AMD EPYC).", "a search for a step's saddles with the learned potential PET-MAD, 2 runs (68 to 75 atoms): 505 to 1,411 s each on 16 vCPUs (AMD EPYC).", "a search for a fragment's poses among spectators with the learned potential PET-MAD (75 atoms): 297 s on 16 vCPUs (AMD EPYC).", "rev-vdW-DF2 search for a saddle and its ends in our DFT code, with the learned potential PET-MAD choosing the steps (75 atoms): 1,976 s on 16 vCPUs (Intel Xeon).", "r²SCAN+rVV10 single point on a slab in our DFT code, with a search for lower electronic states, 2 runs (71 to 75 atoms): 113 to 144 s each on 16 vCPUs (AMD EPYC).", "optB88-vdW single point on a slab in our DFT code, with a search for lower electronic states, 2 runs (71 to 75 atoms): 39 to 56 s each on 16 vCPUs (AMD EPYC, Intel Xeon).", "RPBE single point on a slab in our DFT code, with a search for lower electronic states, 2 runs (71 to 75 atoms): 28 to 47 s each on 16 vCPUs (AMD EPYC).", "rev-vdW-DF2 force constants of an adsorbate by finite differences in our DFT code (75 atoms): 560 s on 16 vCPUs (Intel Xeon)."]}